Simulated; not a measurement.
{"material": "amorphous SiO₂/largely crystalline HfO₂ with an oxide layer of 75% Na and 25% Ta", "family": "dipole layers between amorphous silica and largely crystalline hafnia", "design": {"dopant": "Na", "codopant": "Ta", "share": 25}, "added_cations_1e14_per_cm2": {"Na": 5.44, "Ta": 1.81}, "method": "Learned potentials made this structure. NEP89 quenched the two films, and PET-MAD relaxed them, and then, with every mass set to 25 u, melted the middle of the stack at 5000 K, held it at 3200 K for 4.5 ps, cooled it to 1400 K in 9 ps and then to 100 K, and relaxed it. r²SCAN at 500 eV (PAW, Γ point, dipole correction) then relaxed it for up to 12 steps, towards 0.12 eV/Å. Atoms tagged 0 stayed where the potentials put them, and those tagged 2 moved as one body. The undoped stacks' and crystalline oxides' values were calculated beforehand in the DFT code, with the same PAW files. A threshold shift is the vacuum step of a blank, which is the same stack with a layer of HfO₂, less this stack's.", "check_against_measurements": "This method missed its check: for six elements, differences between mean shifts were 0.32 V off, where 0.25 was allowed and predicting no change gives 0.44. That supports a large change's direction, and not its size. The other quantities are unchecked. No measured shift was compared for Na.", "limits": "There is no silicon channel, gate metal or fixed charge, and the layer was put at the interface by hand. The potentials have no explicit long-range electrostatics. PET-MAD's energies favour large dipoles more than r²SCAN's do, so it probably exaggerates differences between layers. The slab's free faces can set its gap. The melt's height is fixed by an assumed volume for each oxide, which the added thickness mostly repeats.", "note": "This is one small glass. Its step scatters from glass to glass by 0.6 to 1.2 V, depending on the layer, so only the mean of many is a prediction. A state's shares are as the DFT code divides it among the atoms, and another division would give other shares.", "zero_of_the_shifts": "The blank only adds HfO₂ to HfO₂, which should shift nothing, yet its vacuum step lies 0.26 ± 0.05 V from that of the stack with no layer, for an unknown cause. So the zero of these shifts is unsure by about that much, and those from the blank were mostly more negative than the measured ones.", "threshold_shift_of_all_cells_V": {"mean": -1.334, "standard_error": 0.088, "cells": 127, "mean_from_the_stack_with_no_layer": -1.066}, "r2SCAN": {"vacuum_step_hafnia_less_silica_eV": -0.261, "slab_gap_eV": 2.954, "highest_filled_state_shares": {"Si": 0.05, "O": 0.94, "Hf": 0.0, "Na": 0.01, "Ta": 0.0}, "lowest_empty_state_shares": {"Si": 0.0, "O": 0.39, "Hf": 0.61, "Na": 0.0, "Ta": 0.0}, "threshold_shift_V": -0.899, "largest_force_left_eV_per_angstrom": 0.091, "dopants": {"Na": {"effective_coordination_number": 3.65, "oxygen_bond_angstrom": 2.369, "share_of_its_oxygens_on_Si": 0.48, "share_of_its_oxygens_on_Hf": 0.57}, "Ta": {"effective_coordination_number": 5.32, "oxygen_bond_angstrom": 1.973, "share_of_its_oxygens_on_Si": 0.09, "share_of_its_oxygens_on_Hf": 0.82}}, "Si_O_Si_bridges": 45, "oxygens_on_one_Si": 6, "O_O_bonds": 0}, "structure_from_the_learned_potentials": {"cell_angstrom": [10.5, 10.5, 29.0], "elements": "Si Si O O Si O Si O Si Si O O O O O O Si O O Si O O Si O O O O O Si O O O O Si O O Si Si O O Si O Si Si O O Si Si O O O O O O Si O O O O O O O Si O O Si O Si Si O O Si O O O O O O Hf O Hf O O O Hf O O O O O O O Hf O O Hf O O O Hf O Hf Hf Hf Hf O Hf O Hf Hf O Hf O O O O O Hf O O Hf Hf O O Hf Hf O O O O O O O O O Hf Hf O O O Hf O Hf Hf Na O O Na O O O O Ta Na Na Ta O Na Na O", "tags": "0101000011100001110111100100111111100110000111000101011000111001111011102221111221112111112212221111212212212112212121122121211112111222112111121111111111111111", "positions_angstrom": [[4.026, 0.804, 6.209], [8.088, 3.741, 12.029], [7.85, 9.579, 5.363], [7.833, 4.04, 8.59], [6.425, 9.243, 6.121], [7.815, 1.216, 8.577], [9.622, 6.257, 6.038], [5.628, 2.714, 8.856], [2.434, 9.197, 13.355], [2.86, 2.459, 11.003], [0.256, 6.946, 13.829], [0.784, 2.546, 5.518], [5.471, 4.987, 5.569], [0.204, 5.222, 5.338], [9.85, 6.064, 7.657], [7.776, 6.528, 10.009], [7.25, 2.626, 9.172], [1.802, 9.675, 9.363], [6.724, 6.075, 7.63], [7.107, 5.456, 9.022], [10.403, 4.424, 9.873], [3.69, 3.726, 10.414], [0.475, 4.183, 11.366], [9.876, 7.841, 5.691], [8.093, 5.905, 5.529], [2.139, 9.948, 11.925], [2.8, 4.302, 5.457], [1.184, 4.244, 7.531], [7.376, 6.813, 11.598], [3.7, 1.722, 12.177], [1.578, 6.268, 9.045], [2.464, 1.651, 9.664], [7.453, 2.837, 13.2], [4.687, 3.999, 9.163], [5.666, 5.142, 9.753], [3.598, 0.368, 7.742], [8.024, 10.09, 8.486], [1.204, 6.92, 12.547], [3.804, 9.946, 13.821], [4.524, 2.376, 6.053], [1.084, 0.961, 5.821], [5.212, 10.276, 5.737], [9.383, 9.387, 5.933], [8.683, 9.544, 11.389], [9.696, 3.764, 12.288], [4.083, 1.721, 14.927], [1.238, 4.073, 5.919], [2.177, 0.593, 8.531], [4.113, 4.438, 7.71], [5.877, 0.716, 13.247], [6.049, 7.687, 5.722], [5.958, 7.233, 12.131], [2.629, 0.649, 5.34], [7.92, 9.531, 9.97], [7.398, 1.233, 13.383], [6.734, 9.429, 7.723], [9.28, 9.691, 7.538], [1.032, 0.646, 7.409], [7.62, 2.841, 10.744], [1.438, 2.908, 11.558], [2.668, 7.583, 13.032], [10.432, 10.447, 5.24], [4.257, 4.004, 6.152], [8.177, 0.252, 12.345], [7.659, 5.28, 12.199], [1.117, 9.353, 10.818], [10.18, 10.053, 11.002], [0.467, 5.274, 8.551], [4.307, 1.006, 13.508], [8.441, 8.056, 11.996], [0.838, 7.815, 11.232], [6.55, 6.152, 6.036], [5.5, 9.85, 22.948], [7.965, 8.431, 21.606], [2.95, 9.974, 23.062], [10.118, 10.334, 16.26], [0.68, 8.27, 17.548], [0.126, 1.281, 21.011], [8.874, 1.122, 19.386], [10.473, 10.002, 23.105], [9.801, 1.427, 22.752], [6.886, 4.391, 16.315], [0.142, 8.138, 20.93], [8.035, 1.167, 17.513], [9.568, 4.765, 22.619], [10.019, 10.01, 19.065], [1.035, 4.155, 16.706], [7.573, 6.931, 19.428], [9.942, 6.087, 18.572], [0.286, 4.761, 20.952], [3.061, 6.631, 22.989], [7.989, 4.579, 21.435], [0.274, 4.131, 18.495], [0.565, 3.09, 22.898], [8.434, 6.457, 23.08], [6.721, 10.035, 21.379], [1.185, 9.379, 14.324], [2.023, 10.024, 19.376], [5.219, 5.281, 20.889], [5.147, 5.328, 16.605], [5.529, 1.375, 21.143], [6.224, 8.287, 18.558], [4.204, 8.313, 22.5], [1.894, 3.086, 21.373], [2.821, 8.371, 18.448], [2.717, 8.34, 21.086], [1.606, 10.037, 21.455], [6.408, 6.939, 16.87], [4.256, 1.127, 22.752], [4.334, 0.344, 16.624], [4.599, 9.567, 18.344], [9.626, 8.106, 22.657], [0.374, 6.517, 22.961], [5.5, 8.324, 20.745], [2.795, 4.878, 21.145], [7.499, 2.495, 19.788], [5.782, 1.817, 23.76], [3.711, 5.127, 19.258], [7.255, 10.013, 19.465], [8.652, 3.037, 23.461], [6.93, 6.405, 21.562], [9.649, 8.031, 18.955], [8.04, 0.947, 22.031], [8.761, 3.983, 17.925], [4.324, 5.014, 22.654], [10.301, 8.181, 15.448], [9.368, 6.436, 15.951], [2.476, 1.647, 16.943], [2.129, 6.534, 19.337], [3.48, 3.091, 22.823], [2.659, 9.603, 16.804], [4.406, 6.956, 18.349], [4.018, 4.588, 15.033], [5.553, 6.843, 22.936], [2.734, 1.222, 21.231], [1.688, 6.541, 21.391], [6.865, 2.959, 17.952], [5.245, 1.792, 17.575], [6.012, 4.37, 23.44], [2.118, 3.478, 19.362], [0.987, 0.261, 17.678], [6.129, 9.926, 16.078], [8.168, 5.851, 17.339], [6.842, 2.884, 22.521], [10.352, 4.741, 14.708], [1.54, 3.025, 14.457], [5.596, 4.482, 18.474], [3.1, 7.632, 8.737], [3.395, 4.592, 17.378], [8.072, 1.041, 14.813], [10.491, 1.992, 18.431], [8.544, 8.893, 14.858], [2.63, 3.33, 15.855], [0.199, 1.107, 14.28], [4.374, 5.725, 12.823], [8.037, 10.18, 16.216], [1.33, 5.391, 12.044], [4.068, 1.285, 19.432], [6.312, 8.713, 13.815], [8.264, 8.606, 17.535]]}, "structure_after_r2SCAN": {"cell_angstrom": [10.5, 10.5, 29.0], "elements": "Si Si O O Si O Si O Si Si O O O O O O Si O O Si O O Si O O O O O Si O O O O Si O O Si Si O O Si O Si Si O O Si Si O O O O O O Si O O O O O O O Si O O Si O Si Si O O Si O O O O O O Hf O Hf O O O Hf O O O O O O O Hf O O Hf O O O Hf O Hf Hf Hf Hf O Hf O Hf Hf O Hf O O O O O Hf O O Hf Hf O O Hf Hf O O O O O O O O O Hf Hf O O O Hf O Hf Hf Na O O Na O O O O Ta Na Na Ta O Na Na O", "tags": "0101000011100001110111100100111111100110000111000101011000111001111011102221111221112111112212221111212212212112212121122121211112111222112111121111111111111111", "positions_angstrom": [[4.026, 0.804, 6.209], [8.08, 3.739, 12.029], [7.85, 9.579, 5.363], [7.834, 4.031, 8.565], [6.425, 9.243, 6.121], [7.815, 1.216, 8.577], [9.622, 6.257, 6.038], [5.628, 2.714, 8.856], [2.412, 9.197, 13.334], [2.856, 2.462, 10.99], [0.231, 6.94, 13.803], [0.784, 2.546, 5.518], [5.471, 4.987, 5.569], [0.204, 5.222, 5.338], [9.85, 6.064, 7.657], [7.8, 6.502, 10.007], [7.25, 2.626, 9.166], [1.802, 9.677, 9.35], [6.724, 6.075, 7.63], [7.118, 5.447, 9.015], [10.398, 4.418, 9.858], [3.693, 3.729, 10.408], [0.466, 4.177, 11.355], [9.876, 7.841, 5.691], [8.093, 5.905, 5.529], [2.138, 9.938, 11.895], [2.8, 4.302, 5.457], [1.184, 4.244, 7.531], [7.384, 6.806, 11.59], [3.699, 1.706, 12.144], [1.574, 6.266, 9.045], [2.455, 1.67, 9.642], [7.438, 2.83, 13.188], [4.692, 4.0, 9.162], [5.677, 5.138, 9.745], [3.598, 0.368, 7.742], [8.024, 10.09, 8.486], [1.192, 6.917, 12.533], [3.788, 9.938, 13.795], [4.524, 2.376, 6.053], [1.084, 0.961, 5.821], [5.212, 10.276, 5.737], [9.383, 9.387, 5.933], [8.676, 9.539, 11.375], [9.688, 3.752, 12.268], [4.058, 1.719, 14.888], [1.238, 4.073, 5.919], [2.177, 0.593, 8.531], [4.113, 4.438, 7.71], [5.867, 0.705, 13.207], [6.049, 7.687, 5.722], [5.957, 7.233, 12.096], [2.629, 0.649, 5.34], [7.906, 9.516, 9.96], [7.387, 1.222, 13.36], [6.734, 9.429, 7.723], [9.28, 9.691, 7.538], [1.032, 0.646, 7.409], [7.611, 2.855, 10.734], [1.435, 2.907, 11.541], [2.653, 7.579, 13.025], [10.432, 10.447, 5.24], [4.257, 4.004, 6.152], [8.179, 0.262, 12.312], [7.657, 5.28, 12.203], [1.109, 9.344, 10.8], [10.171, 10.039, 10.967], [0.467, 5.274, 8.551], [4.301, 0.994, 13.481], [8.45, 8.048, 11.98], [0.848, 7.806, 11.208], [6.55, 6.152, 6.036], [5.433, 9.829, 22.903], [7.898, 8.409, 21.56], [2.883, 9.952, 23.016], [10.067, 10.291, 16.241], [0.63, 8.236, 17.521], [0.061, 1.267, 20.968], [8.819, 1.095, 19.351], [10.406, 9.98, 23.059], [9.734, 1.406, 22.706], [6.809, 4.368, 16.263], [0.073, 8.106, 20.885], [7.978, 1.142, 17.476], [9.502, 4.743, 22.574], [9.963, 9.982, 19.039], [0.985, 4.146, 16.675], [7.499, 6.911, 19.384], [9.86, 6.058, 18.522], [0.215, 4.735, 20.898], [2.994, 6.61, 22.944], [7.923, 4.558, 21.39], [0.203, 4.108, 18.453], [0.498, 3.069, 22.853], [8.367, 6.435, 23.034], [6.654, 10.014, 21.333], [1.15, 9.385, 14.282], [1.968, 10.011, 19.333], [5.159, 5.252, 20.845], [5.089, 5.315, 16.554], [5.462, 1.353, 21.098], [6.156, 8.262, 18.52], [4.138, 8.292, 22.455], [1.828, 3.065, 21.327], [2.761, 8.35, 18.409], [2.65, 8.319, 21.04], [1.539, 10.015, 21.41], [6.346, 6.93, 16.802], [4.19, 1.106, 22.707], [4.283, 0.322, 16.589], [4.537, 9.542, 18.297], [9.56, 8.084, 22.611], [0.307, 6.495, 22.915], [5.416, 8.305, 20.7], [2.728, 4.857, 21.1], [7.464, 2.488, 19.732], [5.715, 1.796, 23.715], [3.648, 5.105, 19.213], [7.181, 9.981, 19.415], [8.585, 3.015, 23.415], [6.864, 6.384, 21.517], [9.59, 8.005, 18.919], [7.973, 0.925, 21.985], [8.703, 3.955, 17.842], [4.257, 4.993, 22.609], [10.26, 8.172, 15.419], [9.315, 6.432, 15.912], [2.428, 1.623, 16.893], [2.067, 6.512, 19.293], [3.414, 3.07, 22.778], [2.6, 9.577, 16.762], [4.344, 6.929, 18.296], [3.959, 4.584, 14.982], [5.486, 6.822, 22.891], [2.668, 1.201, 21.186], [1.621, 6.519, 21.346], [6.81, 2.947, 17.904], [5.192, 1.76, 17.536], [5.946, 4.348, 23.395], [2.051, 3.456, 19.318], [0.938, 0.248, 17.653], [6.081, 9.916, 16.023], [8.107, 5.834, 17.287], [6.775, 2.862, 22.476], [10.325, 4.742, 14.689], [1.486, 3.024, 14.431], [5.534, 4.456, 18.423], [3.068, 7.675, 8.767], [3.343, 4.553, 17.334], [8.058, 1.021, 14.788], [10.426, 1.971, 18.382], [8.506, 8.873, 14.822], [2.581, 3.321, 15.824], [0.161, 1.102, 14.3], [4.362, 5.72, 12.807], [7.987, 10.158, 16.192], [1.316, 5.389, 12.026], [3.989, 1.281, 19.383], [6.294, 8.648, 13.848], [8.205, 8.58, 17.498]]}, "run_times": ["melt and quench of 2 cells with the learned potential PET-MAD, 64 runs (160 atoms): 1,994 to 6,026 s each on 4 vCPUs (AMD EPYC, Intel Xeon).", "r²SCAN relaxation, 127 runs (160 atoms): 106 to 1,113 s each on 16 vCPUs (AMD EPYC, Intel Xeon).", "HSE06 single point, 4 runs (160 atoms): 590 to 739 s each on 16 vCPUs (AMD EPYC, Intel Xeon)."]}